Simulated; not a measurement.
{"formula": "MgCl2·12H2O", "space_group": "P2_1/c", "property": "electric field gradients and quadrupole couplings", "method": {"name": "r²SCAN+rVV10", "program": "dft", "known_error": "In our tests on 74 crystals, 83 quadrupole couplings of various elements lay typically 10% from the measured ones, and within 25% four times in five, though small ones can be far off."}, "notes": ["The gradients are for atoms at rest. Vzz is the tensor's principal value of largest size. A coupling is the size of eQVzz/h, for the isotope's tabulated quadrupole moment Q (Stone, IAEA, INDC(NDS)-0833, 2021). A site's number counts its element's sites in the structure's order.", "Our tests had no ²H. Where water or a CH₃, NH₃ or NH₄ group turns, a measured coupling is an average, and can be far smaller.", "The remaining notes are on the crystal's structure and ground state.", "In a crystal of molecules, the gap in r²SCAN+rVV10 was typically 35 to 45% narrower than by G₀W₀ in our tests."], "caution": "Some of these results are doubtful; see the notes after them.", "structure": {"cell": {"a": 7.312, "b": 14.123, "c": 8.702, "beta": 117.63}, "sites": [["Mg", "2a", 0, 0, 0], ["O", "4e", 0.0247, 0.1269, 0.1266], ["O", "4e", 0.1428, 0.1504, 0.469], ["O", "4e", 0.1961, 0.0563, 0.9162], ["O", "4e", 0.2481, 0.5519, 0.7166], ["O", "4e", 0.3504, 0.0112, 0.6917], ["O", "4e", 0.4251, 0.2109, 0.0867], ["H", "4e", 0.0194, 0.1668, 0.4794], ["H", "4e", 0.0726, 0.1337, 0.2519], ["H", "4e", 0.0786, 0.6757, 0.4288], ["H", "4e", 0.2382, 0.2046, 0.5163], ["H", "4e", 0.2442, 0.5946, 0.8023], ["H", "4e", 0.252, 0.0307, 0.8423], ["H", "4e", 0.2824, 0.1104, 0.978], ["H", "4e", 0.2668, 0.0577, 0.6012], ["H", "4e", 0.3221, 0.5503, 0.1347], ["H", "4e", 0.3935, 0.5387, 0.749], ["H", "4e", 0.4741, 0.7346, 0.4483], ["H", "4e", 0.5035, 0.2043, 0.2126], ["Cl", "4e", 0.2702, 0.6916, 0.0167]], "relaxed_in": "r²SCAN+rVV10", "starting_structure": "a measured one from the Crystallography Open Database"}, "values": {"sites": {"Mg": {"Vzz_1e21_V_per_m2": -0.22, "asymmetry": 0.7, "isotope": "25Mg", "quadrupole_coupling_size_MHz": 1.04, "highest_NQR_line_MHz": 0.29}, "O1": {"Vzz_1e21_V_per_m2": -13.9, "asymmetry": 0.78, "isotope": "17O", "quadrupole_coupling_size_MHz": 8.61, "highest_NQR_line_MHz": 2.36}, "O2": {"Vzz_1e21_V_per_m2": -12.1, "asymmetry": 0.88, "isotope": "17O", "quadrupole_coupling_size_MHz": 7.5, "highest_NQR_line_MHz": 2.02}, "O3": {"Vzz_1e21_V_per_m2": -13.8, "asymmetry": 0.74, "isotope": "17O", "quadrupole_coupling_size_MHz": 8.53, "highest_NQR_line_MHz": 2.35}, "O4": {"Vzz_1e21_V_per_m2": -14.2, "asymmetry": 0.77, "isotope": "17O", "quadrupole_coupling_size_MHz": 8.8, "highest_NQR_line_MHz": 2.42}, "O5": {"Vzz_1e21_V_per_m2": -12.1, "asymmetry": 0.93, "isotope": "17O", "quadrupole_coupling_size_MHz": 7.47, "highest_NQR_line_MHz": 2.0}, "O6": {"Vzz_1e21_V_per_m2": -13.1, "asymmetry": 0.82, "isotope": "17O", "quadrupole_coupling_size_MHz": 8.08, "highest_NQR_line_MHz": 2.2}, "H1": {"Vzz_1e21_V_per_m2": 3.72, "asymmetry": 0.1, "isotope": "2H", "quadrupole_coupling_size_MHz": 0.257, "highest_NQR_line_MHz": 0.199}, "H2": {"Vzz_1e21_V_per_m2": 3.24, "asymmetry": 0.14, "isotope": "2H", "quadrupole_coupling_size_MHz": 0.224, "highest_NQR_line_MHz": 0.175}, "H3": {"Vzz_1e21_V_per_m2": 3.93, "asymmetry": 0.11, "isotope": "2H", "quadrupole_coupling_size_MHz": 0.272, "highest_NQR_line_MHz": 0.212}, "H4": {"Vzz_1e21_V_per_m2": 3.07, "asymmetry": 0.12, "isotope": "2H", "quadrupole_coupling_size_MHz": 0.212, "highest_NQR_line_MHz": 0.165}, "H5": {"Vzz_1e21_V_per_m2": 3.94, "asymmetry": 0.12, "isotope": "2H", "quadrupole_coupling_size_MHz": 0.273, "highest_NQR_line_MHz": 0.213}, "H6": {"Vzz_1e21_V_per_m2": 3.46, "asymmetry": 0.14, "isotope": "2H", "quadrupole_coupling_size_MHz": 0.239, "highest_NQR_line_MHz": 0.188}, "H7": {"Vzz_1e21_V_per_m2": 3.44, "asymmetry": 0.14, "isotope": "2H", "quadrupole_coupling_size_MHz": 0.238, "highest_NQR_line_MHz": 0.187}, "H8": {"Vzz_1e21_V_per_m2": 3.06, "asymmetry": 0.12, "isotope": "2H", "quadrupole_coupling_size_MHz": 0.211, "highest_NQR_line_MHz": 0.165}, "H9": {"Vzz_1e21_V_per_m2": 3.81, "asymmetry": 0.1, "isotope": "2H", "quadrupole_coupling_size_MHz": 0.263, "highest_NQR_line_MHz": 0.204}, "H10": {"Vzz_1e21_V_per_m2": 3.24, "asymmetry": 0.15, "isotope": "2H", "quadrupole_coupling_size_MHz": 0.224, "highest_NQR_line_MHz": 0.176}, "H11": {"Vzz_1e21_V_per_m2": 3.61, "asymmetry": 0.12, "isotope": "2H", "quadrupole_coupling_size_MHz": 0.25, "highest_NQR_line_MHz": 0.195}, "H12": {"Vzz_1e21_V_per_m2": 3.68, "asymmetry": 0.11, "isotope": "2H", "quadrupole_coupling_size_MHz": 0.254, "highest_NQR_line_MHz": 0.197}, "Cl": {"Vzz_1e21_V_per_m2": -1.2, "asymmetry": 0.91, "Vzz_axis": "towards a neighbouring H", "isotope": "35Cl", "quadrupole_coupling_size_MHz": 2.37, "highest_NQR_line_MHz": 1.34}}}, "ground_state": {"method": "r²SCAN+rVV10", "program": "dft", "energy_above_hull_meV_per_atom": 5, "magnetic_order": "none"}, "notes_on_the_results": {"notes": ["By Löwdin's projections, Cl's p orbital along the axis of Vzz holds 1.89 electrons, and the two across it 1.86 each on average. These counts move charge from anions to cations, so they compare only between sites with like neighbours, and to about 0.03 electron. In our tests an imbalance of under 0.2 electron followed the gradient poorly.", "Where the asymmetry is near 1, Vzz's sign and axis say little."]}, "run_times": {"this_property": ["r²SCAN+rVV10 single point with electric field gradients (78 atoms, 60 k-points): 34 s on 16 vCPUs (Intel Xeon).", "r²SCAN+rVV10 single point (78 atoms, 60 k-points): 72 s on 16 vCPUs (Intel Xeon).", "Together these used 28 vCPU-minutes."]}}